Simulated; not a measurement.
{"formula": "Na2Cu2NpTe4", "space_group": "P-1", "property": "orbital make-up of the electronic states", "method": {"name": "r²SCAN+rVV10, with Löwdin's projections of the states", "program": "our DFT code", "known_error": "In our tests on 61 crystals, our DFT code and VASP agreed within 0.05 eV on a centre and 1 point on a share nine times in ten, but another choice of orbitals often changes a share by 10 to 60% of itself, and typically moves a centre by 0.1 eV, or by 0.3 for an early metal's d and 0.7 for a metal's p."}, "notes": ["Our DFT code projects the states on free atoms' orbitals, made orthogonal by Löwdin's method, and our own script averages over energy, so counts and shares are approximate.", "A shell's centre is the mean energy of the middle 80% of its filled states, over all its element's atoms, and its marks are the means around their 10% and 90% points. Its count includes its share of the bonds, so a formally empty shell has one too.", "Energies are from the valence-band top, and states are counted down to −12 eV, or −17 for Np 6d, Te 5s and Te 5p. A shell may have gaps between its marks, so its centre is a mean and needn't be a level. Weight in a distant band can pull a mark far out, and the centre too.", "In reality the 5f states of Np are much changed by spin–orbit coupling and by correlation, which are left out, so their figures are only a rough guide.", "The shares of the highest filled and the lowest empty state are means over any states that are degenerate with them. Those within 0.3 eV can differ, since a flatter band nearby can outweigh that state.", "The rest of the states lies in shells that aren't named, such as most elements' outer s, or in no orbital, as between the atoms. Most metals' empty p shells aren't projected on, so their neighbours' counts and shares take in part of that weight.", "The d shell of Np is wide enough to take in part of the neighbours' states, so its weight in the filled states can be too high.", "These states are calculated without spin–orbit coupling, which would split Te 5p.", "The remaining notes are on the crystal's structure and ground state.", "A partly filled 5f shell has several states in r²SCAN, and a calculation can end in one that is up to 0.1 eV per atom above the lowest, with another gap and another ranking of the magnetic orders. An order of the 5f electrons can distort a crystal far more here than it really does: in our tests it strained a cubic one by 3.5%.", "The ground state's moments on neptunium are the spins alone, without the orbital moments that spin–orbit coupling brings. The real moments on neptunium, and their order, may be quite different, or they may vanish.", "r²SCAN+rVV10 can choose the wrong magnetic order, or give one to a crystal that really has none."], "caution": "The crystal's structure or ground state is in some doubt; see the notes after the results.", "values": {"filled_shells": {"Cu 3d": {"electrons_per_atom": 9.8, "centre_eV": -2.18, "lower_mark_eV": -3.3, "upper_mark_eV": -1.0}, "Np 6d": {"electrons_per_atom": 2.5, "centre_eV": null, "lower_mark_eV": null, "upper_mark_eV": -1.0}, "Np 5f": {"electrons_per_atom": 4.1, "centre_eV": -1.06, "lower_mark_eV": -1.9, "upper_mark_eV": -0.5}, "Te 5s": {"electrons_per_atom": 1.7, "centre_eV": -10.91, "lower_mark_eV": -11.4, "upper_mark_eV": -8.7}, "Te 5p": {"electrons_per_atom": 4.7, "centre_eV": -2.48, "lower_mark_eV": -4.2, "upper_mark_eV": -0.6}}, "shares_within_0.3_eV_of_the_valence_band_top_percent": {"Te 5p": 52, "Cu 3d": 26, "Np 5f": 15, "Np 6d": 3, "the rest": 3}, "shares_within_0.3_eV_of_the_conduction_band_bottom_percent": {"Np 5f": 72, "Te 5p": 18, "Cu 3d": 4, "Np 6d": 2, "Te 5s": 1, "the rest": 3}, "shares_of_the_highest_filled_state_percent": {"Te 5p": 50, "Cu 3d": 25, "Np 5f": 20, "the rest": 4}, "shares_of_the_lowest_empty_state_percent": {"Np 5f": 77, "Te 5p": 14, "Cu 3d": 4, "Np 6d": 1, "Te 5s": 1, "the rest": 3}}, "structure": {"cell": {"a": 4.288, "b": 7.871, "c": 8.105, "alpha": 112.48, "beta": 95, "gamma": 101.51}, "sites": [["Na", "2i", 0.1704, 0.2712, 0.5522], ["Cu", "2i", 0.3689, 0.6357, 0.0068], ["Np", "1a", 0, 0, 0], ["Te", "2i", 0.1896, 0.4299, 0.201], ["Te", "2i", 0.4623, 0.0207, 0.7401]], "relaxed_in": "r²SCAN+rVV10", "starting_structure": "a calculated one from the Alexandria database"}, "ground_state": {"method": "r²SCAN+rVV10", "program": "our DFT code", "energy_above_hull_meV_per_atom": 21, "magnetic_order": "antiferromagnetic"}, "notes_on_the_results": {"notes": ["Part of Np 6d lies far down, among the s bands, which pull its lower mark down to −10.7 eV, and can pull its centre too, which comes out at −3.44 eV, so neither is given as a value.", "The remaining notes are on the crystal's structure and ground state.", "The crystal's relaxation began in space group C2/m with 9 atoms in the primitive cell, and didn't keep that symmetry.", "The ground state's band edges weren't searched for again with spin–orbit coupling, so its gap with that may be too wide.", "In r²SCAN+rVV10, a gap as narrow as this crystal's is often half the real one, or less."]}, "run_times": {"this_property": ["Our DFT code, r²SCAN+rVV10 single point with density of states (18 atoms, 80 k-points, 504-point k-mesh for the density of states, spin-polarised): 2.8 min on 16 vCPUs (AMD EPYC)."]}}